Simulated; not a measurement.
{"formula": "CoIr6Pt", "space_group": "C2/m", "property": "orbital make-up of the electronic states", "method": {"name": "r²SCAN, with Löwdin's projections of the states", "program": "our DFT code", "known_error": "In our tests on 61 crystals, our DFT code and VASP agreed within 0.05 eV on a centre and 1 point on a share nine times in ten, but another choice of orbitals often changes a share by 10 to 60% of itself, and typically moves a centre by 0.1 eV, or by 0.3 for an early metal's d and 0.7 for a metal's p."}, "notes": ["Our DFT code projects the states on free atoms' orbitals, made orthogonal by Löwdin's method, and our own script averages over energy, so counts and shares are approximate.", "A shell's centre is the mean energy of the middle 80% of its filled states, over all its element's atoms, and its marks are the means around their 10% and 90% points. Its count includes its share of the bonds, so a formally empty shell has one too.", "Energies are from the Fermi level, and states are counted down to −12 eV. A shell may have gaps between its marks, so its centre is a mean and needn't be a level. Weight in a distant band can pull a mark far out, and the centre too.", "Densities of states are of both spins, and are converged to about 5%, except beside narrow peaks and in dips. Those at the Fermi level are averaged over about 0.1 eV, so beside a steep edge they take in its tail.", "The rest of the states lies in shells that aren't named, such as most elements' outer s, or in no orbital, as between the atoms. Most metals' empty p shells aren't projected on, so their neighbours' counts and shares take in part of that weight.", "These states are calculated without spin–orbit coupling, which would split Ir 5d and Pt 5d.", "The remaining notes are on the crystal's structure and ground state.", "r²SCAN puts the magnetic metals Cr, Fe and Co too low in energy beside many of their compounds, so one that has been made can seem unstable, most of all where that element is among its competing phases.", "r²SCAN can give a metal moments that are too large, or that the real one lacks, and can choose the wrong order."], "values": {"filled_shells": {"Co 3d": {"electrons_per_atom": 7.6, "centre_eV": -2.74, "lower_mark_eV": -5.2, "upper_mark_eV": -0.6}, "Ir 5d": {"electrons_per_atom": 7.9, "centre_eV": -3.77, "lower_mark_eV": -6.8, "upper_mark_eV": -0.9}, "Pt 5d": {"electrons_per_atom": 8.8, "centre_eV": -4.48, "lower_mark_eV": -7.1, "upper_mark_eV": -1.3}}, "states_at_the_fermi_level_per_eV_per_atom": 0.94, "mean_states_per_eV_per_atom_in_ranges_from_the_fermi_level": {"−1.5 to 0 eV": 1.05, "−0.3 to 0 eV": 0.88, "0 to 0.3 eV": 0.93, "0 to 1.5 eV": 1.01}, "shares_at_the_fermi_level_percent": {"Ir 5d": 69, "Co 3d": 14, "Pt 5d": 11, "the rest": 5}, "states_at_the_fermi_level_per_eV_per_atom_of_its_element": {"Co 3d": 1.08, "Ir 5d": 0.87, "Pt 5d": 0.84}}, "structure": {"cell": {"a": 8.542, "b": 3.827, "c": 7.655, "beta": 116.54}, "sites": [["Co", "2a", 0, 0, 0], ["Ir", "4i", 0.245, 0, 0.3668], ["Ir", "4i", 0.2539, 0, 0.8814], ["Ir", "4i", 0.4999, 0, 0.2457], ["Pt", "2c", 0, 0, 0.5]], "relaxed_in": "r²SCAN", "starting_structure": "a calculated one from the Alexandria database"}, "ground_state": {"method": "r²SCAN", "program": "our DFT code", "energy_above_hull_meV_per_atom": 69, "magnetic_order": "ferromagnetic"}, "notes_on_the_results": {"notes": ["Within 1.5 eV of the Fermi level the density of states, per eV and atom and averaged over about 0.1 eV, is highest (1.29) at +0.95 eV. Within 1.5 eV of the Fermi level it is lowest (0.54) at the upper end of that range."]}, "run_times": {"this_property": ["Our DFT code, r²SCAN single point with density of states (8 atoms, 11×11×11 k-mesh, 20×20×20 k-mesh for the density of states, spin-polarised): 4.4 min on 16 vCPUs (AMD EPYC)."]}}